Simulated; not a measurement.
{"formula": "Sr2Co2O5", "space_group": "Cm", "property": "magnetic ground state among collinear orders", "method": {"name": "r²SCAN+U (U = 2.3 eV on Co)", "program": "dft", "known_error": "On oxides and halides with a U in our tests, it told rightly whether a magnet has a net moment or is an antiferromagnet in 158 of 184, missed measured ordered moments by 0.3 μB on average, and gave an order to 10 of 11 that really have none. Its competing phases and elements may have used any of our builds. Put on one zero, their energies agreed within 0.13 meV per atom in nine of ten, but about one magnetic run in fifty ended in another state."}, "notes": ["The moments are spins alone, and a site's is that within a sphere whose radius is about 0.4 of its atom's shortest bond.", "A label such as Co2 counts that element's sites, in the structure's order.", "In our tests on oxides, the gap in r²SCAN with a U missed measured ones by 0.5 eV on average, and was about as often too wide as too narrow."], "caution": "Some of these results are doubtful; see the notes after them.", "structure": {"cell": {"a": 8.006, "b": 7.677, "c": 5.596, "beta": 133.46}, "sites": [["Sr", "4b", 0, 0.2483, 0], ["Co", "2a", 0.0394, 0, 0.5343], ["Co", "2a", 0.4659, 0, 0.4494], ["O", "2a", 0.2402, 0, 0.9932], ["O", "2a", 0.3071, 0, 0.5817], ["O", "2a", 0.7589, 0, 0.6625], ["O", "4b", 0.4299, 0.2834, 0.3896]], "relaxed_in": "r²SCAN+U (U = 2.3 eV on Co)", "starting_structure": "a calculated one from the Materials Project"}, "values": {"magnetic_order": "ferrimagnetic", "kind_of_order_is_decided_in_this_method": true, "net_moment_μB_per_formula_unit": 0.0, "site_moments_μB": {"Co2": 2.7, "Co1": -2.7, "O4": -0.17, "O3": 0.27, "O2": 0.03}, "list_of_orders": [{"order": "the ground state's order (spins opposed in all of the Co1–Co2 pairs at 3.72 Å, all at 3.76 Å and all at 3.86 Å)", "energy_meV_per_magnetic_atom": -215}, {"order": "spins opposed in all of the Co1–Co2 pairs at 3.72 Å, none at 3.76 Å and all at 3.86 Å", "energy_meV_per_magnetic_atom": -160}, {"order": "spins opposed in none of the Co1–Co2 pairs at 3.72 Å, all at 3.76 Å and all at 3.86 Å", "energy_meV_per_magnetic_atom": -148}, {"order": "spins opposed in all of the Co1–Co2 pairs at 3.72 Å, all at 3.76 Å and none at 3.86 Å", "energy_meV_per_magnetic_atom": -147}, {"order": "parallel spins", "energy_meV_per_magnetic_atom": 0}]}, "ground_state": {"method": "r²SCAN+U", "program": "dft", "energy_above_hull_meV_per_atom": 57}, "notes_on_the_results": {"notes": ["By their coarse meshes of k-points, the list's energies can be several meV off.", "The crystal's relaxation began in space group P1 with 9 atoms in the primitive cell, and ended within 0.03 Å of the higher symmetry of space group Cm.", "Another structure of this formula, one from the Materials Project in space group Pnma, lies 55 meV per atom below the crystal.", "Its opposed Co moments are equal, as in an antiferromagnet, and it counts as ferrimagnetic only because no symmetry relates their sites. Spins are opposed in all of the Co1–Co2 pairs at 3.72 Å and in all at 3.76 Å. The pairs that O bridges at over 140° are Co–O–Co at 3.72 to 3.86 Å (152 to 174°), all opposed.", "This is the lowest state found from 24 collinear starts. The list's distances and energies, per Co, are from rougher runs with fewer k-points, on one structure close to the final one. With the two compared states relaxed and with the full k-points, this state lies 194 meV per Co below parallel spins. The list leaves out further states, from −86 up.", "The electrons with a U may settle in several states, and this is the lowest that a search found in this cell."]}}